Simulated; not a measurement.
{"formula": "RbSeF5", "space_group": "Pnma", "property": "relaxed structure and formation energy", "method": {"name": "r²SCAN", "program": "dft", "known_error": "On oxides and halides in our tests, it missed measured formation enthalpies by 0.07 eV per atom and volumes by 1% on average. Its competing phases and elements may have used any of our builds. Put on one zero, their energies agreed within 0.13 meV per atom in nine of ten, but about one magnetic run in fifty ended in another state."}, "notes": ["The hull is built from a list of measured and predicted phases of these elements, in the same method. Most of those were relaxed by a learned potential and then loosely by DFT, which in a few left the potential's cell as it was.", "A label such as F1 counts that element's sites, in the structure's order.", "The formation energy is relative to bcc Rb, trigonal Se and F₂ molecules.", "Our list of phases has no other structure of this formula, so none was compared.", "The gap of a halide in r²SCAN is typically 25 to 35% too narrow, by our tests."], "values": {"formation_energy_eV_per_atom": -2.253, "energy_above_hull_meV_per_atom": 0, "cohesive_energy_eV_per_atom": 3.35, "band_gap_eV": 5.17, "gap_is_direct": true, "least_direct_gap_eV": 5.17, "density_g_per_cm3": 3.65, "volume_Å3_per_atom": 16.85, "magnetic_order": "none", "dimensions_of_bonding": 3, "is_polar": false, "nearest_neighbours_Å": {"Se–F": 1.74, "Rb–F": 2.89}, "neighbours": {"Rb": "13 F at 2.89 to 3.52 Å", "Se": "5 F (1 at 1.74, 2 at 1.86 and 2 at 1.87 Å)", "F1": "1 Se at 1.74 Å and 2 Rb at 3.19 Å", "F2": "1 Se at 1.86 Å and 3 Rb (1 at 2.94, 1 at 3.01 and 1 at 3.43 Å)", "F3": "1 Se at 1.87 Å and 2 Rb at 2.89 and 2.97 Å"}, "lowest_mixture_of_other_formulas": [{"formula": "Rb2SeF6", "space_group": "P6_3mc", "share_of_atoms": 0.643, "formation_energy_eV_per_atom": -2.395, "structure_is_by_analogy": true}, {"formula": "SeF4", "space_group": "P2_12_12_1", "share_of_atoms": 0.357, "formation_energy_eV_per_atom": -1.802, "structure_is_from": "the Materials Project"}], "energy_above_that_mixture_meV_per_atom": -70}, "structure": {"cell": {"a": 10.01, "b": 6.083, "c": 7.75}, "sites": [["Rb", "4c", 0.1636, 0.25, 0.1379], ["Se", "4c", 0.0845, 0.25, 0.6394], ["F", "4c", 0.2524, 0.25, 0.6985], ["F", "8d", 0.071, 0.0336, 0.809], ["F", "8d", 0.1407, 0.0366, 0.4815]], "relaxed_in": "r²SCAN", "before_relaxation": {"source": "a guess, made by putting other elements into another crystal's structure, and relaxing or resizing it with learned potentials", "space_group": "Pnma", "cell": {"a": 9.946, "b": 6.095, "c": 7.708}, "sites": [["Rb", "4c", 0.1653, 0.25, 0.1359], ["Se", "4c", 0.08, 0.25, 0.6379], ["F", "4c", 0.2478, 0.25, 0.7038], ["F", "8d", 0.0645, 0.0344, 0.809], ["F", "8d", 0.1418, 0.0371, 0.4807]]}}, "notes_on_the_results": {"notes": ["DFT reaches this structure both by itself and after a learned potential has taken the relaxation's first steps. No distortion of lower symmetry was looked for, except any that an order of spins or orbitals brings, so the crystal may be unstable against one.", "The relaxed crystal is itself among the listed phases, one built by analogy with a form of RbSF₅.", "No moments survive from a start with parallel spins.", "The band gap is direct, at Γ."]}, "run_times": {"relaxation_and_ground_state": ["The learned potential PET-MAD, first guess at the structure, which DFT may not use (28 atoms): 11 s on 4 vCPUs (AMD EPYC).", "r²SCAN single point, 2 runs (28 atoms, 24 k-points, spin-polarised): 45 to 46 s each on 4 vCPUs (Intel Xeon).", "r²SCAN single point (28 atoms, 80 k-points): 14 s on 16 vCPUs (Intel Xeon).", "r²SCAN relaxation, 2 runs (28 atoms): 16 s (18 k-points, 5 steps) and 25 s (24 k-points, 8 steps) on 16 vCPUs (Intel Xeon).", "r²SCAN single point with band energies (28 atoms, 24 k-points, bands at 57 k-points): 35 s on 16 vCPUs (Intel Xeon).", "r²SCAN single point with band energies (28 atoms, 24 k-points, bands at 11 k-points): 38 s on 4 vCPUs (Intel Xeon).", "Together these used 33 vCPU-minutes."]}}